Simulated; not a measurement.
{"formula": "Na2SrSnS4", "space_group": "R3c", "property": "relaxed structure and formation energy", "method": {"name": "r²SCAN", "program": "dft", "known_error": "On compounds other than oxides and halides in our tests, it missed measured formation enthalpies by 0.06 eV per atom and volumes by 1.6% on average. Its competing phases and elements may have used any of our builds. Put on one zero, their energies agreed within 0.13 meV per atom in nine of ten, but about one magnetic run in fifty ended in another state."}, "notes": ["The values with spin–orbit coupling rest on a further run, with no atom moved. All the others leave it out.", "The hull is built from a list of measured and predicted phases of these elements, in the same method. Most of those were relaxed by a learned potential and then loosely by DFT, which in a few left the potential's cell as it was.", "A label such as Na1 counts that element's sites, in the structure's order.", "Our list of phases has no other structure of this formula, so none was compared.", "The gap in r²SCAN is typically 20 to 30% too narrow, by our tests."], "values": {"formation_energy_eV_per_atom": -1.373, "energy_above_hull_meV_per_atom": 19, "cohesive_energy_eV_per_atom": 3.75, "band_gap_eV": 2.77, "gap_is_direct": false, "least_direct_gap_eV": 2.8, "density_g_per_cm3": 3.21, "volume_Å3_per_atom": 24.6, "magnetic_order": "none", "formation_energy_with_spin_orbit_eV_per_atom": -1.371, "band_gap_with_spin_orbit_eV": 2.77, "least_direct_gap_with_spin_orbit_eV": 2.79, "dimensions_of_bonding": 3, "is_polar": true, "nearest_neighbours_Å": {"Sn–S": 2.38, "Na–S": 2.84, "Sr–S": 3.0}, "neighbours": {"Na1": "6 S at 2.84 to 3.00 Å [NaS₆ octahedron, angles 79 to 102°]", "Na2": "6 S at 2.86 to 3.22 Å", "Sr": "7 S at 3.00 to 3.36 Å", "Sn": "4 S (2 at 2.38, 1 at 2.40 and 1 at 2.41 Å) [SnS₄ tetrahedron, angles 99 to 117°]", "S1": "1 Sn at 2.40 Å, 5 Na at 2.86 to 3.22 Å and 1 Sr at 3.36 Å", "S2": "1 Sn at 2.38 Å and 3 Sr (1 at 3.00, 1 at 3.03 and 1 at 3.08 Å)", "S3": "1 Sn at 2.38 Å, 4 Na at 2.84 to 3.19 Å and 1 Sr at 3.24 Å", "S4": "1 Sn at 2.41 Å, 3 Na (1 at 2.86, 1 at 2.88 and 1 at 2.97 Å) and 2 Sr at 3.13 and 3.15 Å"}, "shortest_distances_of_other_pairs_Å": {"Na–Na": 3.43, "Na–Sn": 3.47, "Na–Sr": 3.69, "Sr–Sn": 3.78}, "lowest_mixture_of_other_formulas": [{"formula": "Na2SnS3", "space_group": "C2/c", "share_of_atoms": 0.75, "formation_energy_eV_per_atom": -1.033, "structure_is_by_analogy": true}, {"formula": "SrS", "space_group": "Fm-3m", "share_of_atoms": 0.25, "formation_energy_eV_per_atom": -2.464, "structure_is_from": "the Materials Project"}], "energy_above_that_mixture_meV_per_atom": 19}, "measured": ["Measured at an unlisted temperature: a = 23.838 Å and c = 7.115 Å (Wu et al., Chemical Science, 2019; COD 1550652). The relaxed volume is 1.2% larger. In the measured cell, the relaxed fractional coordinates put every atom within 0.21 Å of its measured place. One Na atom's 2 nearest Na in the measured crystal lie at a mean of 3.31 Å, and in the relaxed one the same atoms lie at a mean of 3.43 Å. Either the calculation or the measurement may be at fault, since published coordinates are often much less sure than the cell.", "The measured optical gap is 3.12 eV, at an unstated temperature, from the absorption edge, taken here to be of the form with space group R3c (Wu et al., 2019).", "Measured: band gap 3.12 eV (trigonal).", "Measured: density 3.248 g/cm³ (trigonal, calculated from X-ray cell).", "Measured: volume 24.32 Å³/atom (296 K, diffraction)."], "structure": {"cell": {"a": 23.924, "c": 7.146}, "sites": [["Na", "18b", 0.0041, 0.4636, 0], ["Na", "18b", 0.0682, 0.359, 0.8117], ["Sr", "18b", 0.1444, 0.011, 0.2661], ["Sn", "18b", 0.003, 0.191, 0.7658], ["S", "18b", 0.0039, 0.2589, 0.5167], ["S", "18b", 0.0088, 0.0999, 0.6562], ["S", "18b", 0.0786, 0.2557, 0.0003], ["S", "18b", 0.1882, 0.4269, 0.6158]], "relaxed_in": "r²SCAN", "before_relaxation": {"source": "a measured one from the Crystallography Open Database", "space_group": "R3c", "cell": {"a": 23.838, "c": 7.115}, "sites": [["Na", "18b", 0.0026, 0.4631, 0], ["Na", "18b", 0.0638, 0.3558, 0.8202], ["Sr", "18b", 0.1493, 0.0095, 0.2781], ["Sn", "18b", 0.0038, 0.19, 0.7766], ["S", "18b", 0.0031, 0.2548, 0.5245], ["S", "18b", 0.0076, 0.097, 0.6682], ["S", "18b", 0.0828, 0.2501, 0.0047], ["S", "18b", 0.1877, 0.428, 0.6246]]}}, "notes_on_the_results": {"notes": ["DFT reaches this structure both by itself and after a learned potential has taken the relaxation's first steps. No distortion of lower symmetry was looked for, except any that an order of spins or orbitals brings, so the crystal may be unstable against one.", "Through its 6 S, Na1 shares a face with 1 Na, edges with 6 Na, 3 Sr and 1 Sn, and corners with 3 Na (Na–S–Na 143 to 167°), 2 Sr and 4 Sn. Through its 6 S, Na2 shares faces with 3 Na and 1 Sr, edges with 4 Na and 2 Sn, and corners with 3 Na (Na–S–Na 131 to 143°), 4 Sr and 2 Sn. Through its 7 S, Sr shares a face with 1 Na, edges with 3 Na, 2 Sr and 3 Sn, and corners with 6 Na, 4 Sr and 1 Sn. Through its 4 S, Sn shares edges with 3 Na and 3 Sr, and corners with 6 Na and 1 Sr.", "The formation energy is relative to bcc Na, fcc Sr (ferromagnetic in r²SCAN, unlike the real metal; the moments lower that metal by about 8 meV per Sr atom), grey Sn and orthorhombic S₈.", "The relaxed crystal is itself among the listed phases, and the Materials Project or the COD lists a sample in its space group.", "No moments survive from a start with parallel spins.", "The band gap is indirect, from a point near k = (1, 0, 0.09) to Γ. The least direct gap lies at Γ. Here k is in the reciprocal axes of the conventional cell."]}, "run_times": {"relaxation_and_ground_state": ["The learned potential PET-MAD, first guess at the structure, which DFT may not use (48 atoms): 17 s on 4 vCPUs (AMD EPYC).", "r²SCAN single point, 3 runs (48 atoms): from 19 s (8 k-points, spin-polarised) to 37 s (54 k-points) on 16 vCPUs (AMD EPYC), summing to 78 s.", "r²SCAN single point (48 atoms, 7 k-points): 38 s on 4 vCPUs (AMD EPYC).", "r²SCAN relaxation, 2 runs (48 atoms): 26 s (8 k-points, 6 steps) and 29 s (7 k-points, 8 steps) on 16 vCPUs (AMD EPYC).", "r²SCAN single point with band energies, 3 runs (48 atoms, 8 k-points): from 28 s (bands at 9 k-points) to 39 s (bands at 27 k-points) on 16 vCPUs (AMD EPYC), summing to 98 s.", "r²SCAN+SOC single point with band energies (48 atoms, 7 k-points, bands at 10 k-points): 83 s on 16 vCPUs (AMD EPYC).", "Together these used 87 vCPU-minutes."]}}